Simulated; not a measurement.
{"formula": "Al2CS", "space_group": "I-42d", "property": "spin–orbit splittings at the band edges", "method": {"name": "r²SCAN with spin–orbit coupling", "program": "dft", "known_error": "In our tests on 11 semiconductors with no atom heavier than tellurium, r²SCAN's split-off energies were typically 5% under the measured ones (in Carrier and Wei, arXiv:cond-mat/0403409), while its gaps are usually too narrow, and its spin splittings have had only one test against measurement (Sakano et al., arXiv:1205.3005)."}, "notes": ["The bands, and so the gap, were made self-consistent with spin–orbit coupling, with no atom moved.", "The remaining notes are on the crystal's structure and ground state.", "The gap in r²SCAN is typically 20 to 30% too narrow, by our tests."], "values": {"r²SCAN_gap_without_the_coupling_eV": 2.07, "r²SCAN_gap_with_the_coupling_eV": 2.06, "valence_top_at": "Γ", "conduction_bottom_at": "Γ", "valence_spin_splitting_meV": 0, "valence_spin_splitting_coefficient_α_eV_Å": "under 0.05", "conduction_spin_splitting_meV": 0, "conduction_spin_splitting_coefficient_α_eV_Å": "under 0.05"}, "structure": {"cell": {"a": 5.015, "c": 9.681}, "sites": [["Al", "8d", 0.1762, 0.25, 0.125], ["C", "4a", 0, 0, 0], ["S", "4b", 0, 0, 0.5]], "relaxed_in": "r²SCAN", "starting_structure": "a calculated one from the Open Quantum Materials Database"}, "ground_state": {"method": "r²SCAN", "program": "dft", "energy_above_hull_meV_per_atom": 0, "magnetic_order": "none"}, "notes_on_the_results": {"notes": ["Without the coupling, the valence edge at Γ has three levels within 215 meV. With it, the second pair of levels there lies 22 meV lower than the first, and the third 229 meV lower. The closest fit to one threefold level has a split-off energy of 35 meV. That doesn't count as a value, since unrelated levels can fit so small an energy by chance.", "Without the coupling, the conduction edge isn't a threefold level that lies clear of the other bands, so it gets no split-off energy.", "Spins at the valence edge: the band's two branches lie within 1 meV of each other. Near Γ they have no splitting that is linear in k, or one with a coefficient under 0.05 eV Å.", "Spins at the conduction edge: the band's two branches lie within 1 meV of each other. Near Γ they have no splitting that is linear in k, or one with a coefficient under 0.05 eV Å."]}, "run_times": {"this_property": ["r²SCAN+SOC single point with band energies (8 atoms, 75 k-points, with a search for the band edges): 13 s on 16 vCPUs (AMD EPYC)."]}}